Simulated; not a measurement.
{"formula": "ZrTi3V8", "space_group": "Cm", "property": "magnetic ground state among collinear orders", "method": {"name": "r²SCAN", "program": "dft", "known_error": "On metals of V to Ni other than oxides and halides in our tests, it told rightly whether a magnet has a net moment or is an antiferromagnet in 82 of 96, made strong magnets' net moments 14% too large on average, and gave moments to 13 of 22 that have no magnetic order. Its competing phases and elements may have used any of our builds. Put on one zero, their energies agreed within 0.13 meV per atom in nine of ten, but about one magnetic run in fifty ended in another state."}, "notes": ["The moments are spins alone, and a site's is that within a sphere whose radius is about 0.4 of its atom's shortest bond.", "A label such as Ti1 counts that element's sites, in the structure's order.", "Plain r²SCAN's moments in the antiferromagnetic metals that we tested were about right where the measured ones are large, but 1 to 2 μB too high where those are about 2 μB or less. Plain r²SCAN also gives moments, small or large, to many metals that have no magnetic order."], "caution": "Some of these results are doubtful; see the notes after them.", "structure": {"cell": {"a": 8.947, "b": 5.142, "c": 8.106, "beta": 91.66}, "sites": [["Zr", "2a", 0, 0, 0], ["Ti", "2a", 0.0005, 0, 0.3833], ["Ti", "2a", 0.3329, 0, 0.5025], ["Ti", "2a", 0.3344, 0, 0.8721], ["V", "2a", 0.4934, 0, 0.1926], ["V", "2a", 0.6578, 0, 0.4398], ["V", "2a", 0.6608, 0, 0.938], ["V", "2a", 0.8414, 0, 0.6816], ["V", "4b", 0.0936, 0.2345, 0.6831], ["V", "4b", 0.257, 0.2506, 0.195]], "relaxed_in": "r²SCAN", "starting_structure": "a calculated one from the Alexandria database"}, "values": {"magnetic_order": "antiferromagnetic", "kind_of_order_is_decided_in_this_method": true, "net_moment_μB_per_formula_unit": 0.0, "site_moments_μB": {"Zr": [0.09, -0.09], "Ti1": [0.3, -0.3], "Ti2": [0.3, -0.3], "Ti3": [0.46, -0.46], "V2": [0.95, -0.95], "V3": [1.1, -1.1], "V6": [0.82, -0.82], "V1": [0.57, -0.57], "V5": [0.12, -0.12], "V4": [1.21, -1.21]}, "list_of_orders": [{"order": "spins opposed in all of the V–V pairs at 2.46 Å, 1/3 at 2.52 Å, all at 2.54 Å, all at 2.57 Å, all of the Ti–V pairs at 3.01 Å and none at 3.04 Å", "energy_meV_per_magnetic_atom": 0}, {"order": "spins opposed in all of the V–V pairs at 2.46 Å, 7/9 at 2.52 Å, all at 2.54 Å, all at 2.57 Å, 2/3 of the Ti–V pairs at 3.01 Å and 1/3 at 3.04 Å (0.2 μB on Ti)", "energy_meV_per_magnetic_atom": 2.4}, {"order": "spins opposed in none of the V–V pairs at 2.52 Å and all at 2.57 Å (no moment on Ti and 0.6 to 0.9 μB on only 5/8 of the V)", "energy_meV_per_magnetic_atom": 9.2}]}, "ground_state": {"method": "r²SCAN", "program": "dft", "energy_above_hull_meV_per_atom": 91}, "notes_on_the_results": {"notes": ["By their coarse meshes of k-points, the list's energies can be several meV off.", "The crystal's relaxation began in space group P3m1 with 12 atoms in the primitive cell, and didn't keep that symmetry.", "Spins are parallel out to 2.48 Å, and opposed in all of the V2–V4 pairs at 2.52 Å and in all of the V2–V6 pairs at 2.54 Å.", "This is the lowest state found from 60 collinear starts. The list's distances and energies, per magnetic atom, are from rougher runs with fewer k-points, on the structure relaxed from parallel spins. The order that ends lowest has all of V–V at 2.46 Å, 1/3 at 2.52 Å, all at 2.54 Å, 2/3 at 2.57 Å, all of Ti–V at 3.01 Å and 1/3 at 3.04 Å opposed. With the two compared states relaxed and with the full k-points, this state lies 5.7 meV per magnetic atom below the state that parallel spins led to. The order that is lowest in the list ends 5.7 meV per magnetic atom above this one. Some spins of a parallel start turned over by themselves, so there is no relaxed parallel state to compare with. The list leaves out further states, from +13.5 up. The atoms that count as magnetic here are 3/4 of the V."]}}